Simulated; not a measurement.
{"formula": "CsRbAgP", "space_group": "P2_1/m", "property": "band gap", "method": {"name": "HSE06, without phonons or spin–orbit coupling, but for the values that name the coupling", "program": "dft", "known_error": "In our tests on 80 compounds of Cu or Ag, HSE06 missed the measured gap by 0.35 eV on average, and was usually too narrow."}, "notes": ["Coordinates of k are in the reciprocal axes of the conventional cell."], "values": {"band_gap_eV": 1.66, "gap_type": "direct", "valence_top_at": "Γ", "conduction_bottom_at": "Γ", "least_direct_gap_eV": 1.66, "band_gap_with_spin_orbit_eV": 1.65}, "structure": {"cell": {"a": 6.428, "b": 6.127, "c": 6.807, "beta": 106.77}, "sites": [["Cs", "2e", 0.4546, 0.25, 0.8158], ["Rb", "2e", 0.8047, 0.25, 0.4867], ["Ag", "2a", 0, 0, 0], ["P", "2e", 0.2232, 0.25, 0.2542]], "relaxed_in": "r²SCAN+rVV10", "starting_structure": "a calculated one from the Open Quantum Materials Database"}, "ground_state": {"method": "r²SCAN+rVV10", "program": "dft", "energy_above_hull_meV_per_atom": 2, "band_gap_eV": 1.23, "magnetic_order": "none"}, "notes_on_the_results": {"notes": ["The conduction bands are as low at the zone-boundary point k = (0, 0, 0.5), to within 0.01 eV.", "The gap with spin–orbit coupling is HSE06's, less the 0.01 eV that the coupling takes from the gap in r²SCAN on this structure."]}, "run_times": {"this_property": ["HSE06 single point with band energies (8 atoms, 72 k-points, bands at 4 k-points): 71 s on 16 vCPUs (AMD EPYC).", "r²SCAN single point, 2 runs (8 atoms): 8 s (36 k-points) and 15 s (150 k-points) on 4 vCPUs (AMD EPYC).", "r²SCAN single point with band energies, 2 runs (8 atoms, 36 k-points): 9 s (bands at 10 k-points) and 13 s (bands at 88 k-points) on 4 vCPUs.", "r²SCAN+SOC single point with band energies (8 atoms, 36 k-points, with a search for the band edges over many further k-points): 9 s on 16 vCPUs (AMD EPYC).", "Together these used 24 vCPU-minutes.", "Of these, the runs added for a study of the band edges with spin–orbit coupling (methods run: r²SCAN, r²SCAN+SOC) used 5.4 vCPU-minutes.", "A calculation may also rest on runs that weren't added for it."]}}